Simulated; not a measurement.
{"formula": "BaTeO4", "space_group": "P2_1/c", "property": "effective masses", "method": {"name": "r²SCAN without spin–orbit coupling or phonons, as the bare bands' conductivity masses, averaged over each edge's carriers at 300 K", "program": "The DFT code and BoltzTraP2 26.3.1", "known_error": "In our tests against HSE06 with spin–orbit coupling, r²SCAN's mean masses were 8% off for the electrons of 12 semiconductors and 13% off for the holes of nine, which were mostly too light."}, "notes": ["A carrier's mass is the harmonic mean over directions.", "The distance to the next band is the least at one k-point, among the states within 0.1 eV of the edge.", "The remaining notes are on the crystal's structure and ground state.", "The gap in r²SCAN is typically 20 to 30% too narrow, by our tests."], "structure": {"cell": {"a": 5.957, "b": 5.045, "c": 14.485, "beta": 110.81}, "sites": [["Ba", "4e", 0.1523, 0.1885, 0.1619], ["Te", "4e", 0.4163, 0.2492, 0.4329], ["O", "4e", 0.1089, 0.1438, 0.3529], ["O", "4e", 0.286, 0.5687, 0.4744], ["O", "4e", 0.3912, 0.0746, 0.5537], ["O", "4e", 0.4911, 0.1303, 0.827]], "relaxed_in": "r²SCAN", "starting_structure": "a measured one from the Crystallography Open Database"}, "values": {"electron_mass_mₑ": 0.61, "electron_masses_by_direction_mₑ": {"along b": 0.53, "at 5° from the normal to the ab plane": 0.6, "at 5° from a": 0.73}, "electron_density_of_states_mass_mₑ": 0.59, "effective_density_of_conduction_states_at_300_K_per_cm3": 1.1e+19, "conduction_bottom_at": "Γ", "distance_to_the_next_conduction_band_eV": 0.43, "hole_mass_mₑ": 2.9, "hole_masses_by_direction_mₑ": {"normal to the bc plane": 2.0, "along b": 3.2, "along c": 4.6}, "hole_density_of_states_mass_mₑ": 2.7, "effective_density_of_valence_states_at_300_K_per_cm3": 1.1e+20, "valence_top_at": "Γ", "distance_to_the_next_valence_band_eV": 0.0}, "ground_state": {"method": "r²SCAN", "program": "dft", "energy_above_hull_meV_per_atom": 0, "magnetic_order": "none"}, "run_times": {"this_property": ["r²SCAN single point with band energies, 5 runs (24 atoms, 24 k-points): from 11 s (bands at 46 k-points) to 42 s (bands at 320 k-points) on 16 vCPUs (AMD EPYC), summing to 2.5 min.", "r²SCAN single point with band energies (24 atoms, 24 k-points, bands at 5 k-points): 14 s on 4 vCPUs (AMD EPYC).", "BoltzTraP2, band interpolation and Boltzmann transport (24 atoms, 7 bands, 491 irreducible k-points): 23 s on 4 vCPUs (AMD EPYC).", "Together these used 42 vCPU-minutes."]}}